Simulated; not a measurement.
{"molecule": "CuCl", "what": "How copper monochloride ionises, takes up an electron and breaks into ions, in the gas", "formula": "ClCu", "about": "Each species is calculated as one molecule in vacuum, in its lowest form found. Molecules are chosen to fill series, and some have never been made.", "series": ["The ions of MCl, in the gas", "The ions of CuX, in the gas", "Ions by the loss of Cl from MCl, in the gas", "Ions by the loss of X from CuX, in the gas"], "method": {"program": "PySCF 2.15.1, with density fitting. Our own code converges most of its orbitals, by direct minimisation, moves the atoms, and does some of its sums in a faster order.", "structures": "Relaxed in ωB97X-D3(BJ) and def2-TZVP (def2-SVP on C and H past 12 atoms), with core potentials beyond Kr, and with diffuse s and p functions for an anion. Differences of its forces gave the harmonic vibrations. Hirshfeld's charges and spins rest on spherical, spin-restricted Hartree–Fock atoms in their ground configurations, with fractional fillings.", "search": "A neutral's shapes, conformers and spins were searched with the learned potential OrbMol-v2, and then with DFT. Each ion was relaxed in its likely spins, first in def2-SVP, from the neutral's structure, from forms that the potential proposed and, with up to 8 atoms, from stretched and bent ones. It's the lowest form that any start reached, even if its bonds changed. Other isomers weren't searched for, and may lie lower.", "energies": "Differences of single points on those structures, with all electrons and scalar relativity (X2C), in x2c-TZVPPall with diffuse s, p and d functions (on H, x2c-TZVPall with a diffuse s). Each electronic state is the lowest found in ωB97X-D3(BJ), and the other methods start from it. Open shells are unrestricted, and so is a singlet where that was found to lower it. The main method is ωB97M-V, whose VV10 term is added after convergence, and B2GP-PLYP is a double hybrid. Each species has the spin that is lowest in ωB97M-V, unless all three other functionals put another lower. PBE0, and r²SCAN more so, tend to spread a hole or an extra electron too widely, which makes such ions too stable. An anion counts only if it holds its electron, in ωB97M-V and at its own structure, since the energy of one that doesn't depends on the basis.", "CCSD(T)": "On BHandHLYP's determinant of the same state, in x2c-QZVPPall with diffuse s to f functions (on H, x2c-TZVPPall with diffuse s and p). The empty orbitals are cut to the natural ones with fillings over about 10⁻⁴, and MP2 adds the rest. The valence is correlated, with the outer core of groups 1 to 12 and the filled d shell of groups 13 and 14. It isn't extrapolated to a complete basis.", "shared_terms": "Every method's value includes the same spin–orbit shift, from two-component X2C with Boettger's screening, in a split-valence basis, with 30% exact and 70% non-collinear Slater exchange, whose spin part is scaled where a transition metal's spin would otherwise change. In tests that scaling itself lowered a state by up to 0.14 eV (2% of an ionisation energy), and which states had it isn't recorded. The shift can also miss much of a degenerate level's lowering, which matters most in small radicals of heavy metals. Adiabatic values and thresholds are for 0 K, with the same unscaled zero-point energies. Vertical ones have none. An affinity is positive where the anion lies below the neutral.", "neutrals_whose_search_was_refined_in_PBE0-D3(BJ)_in_dft": ["CuCl"]}, "checks_against_measurements": ["On 24 measured vertical ionisation energies of transition metals' compounds (d⁰ and d¹⁰ halides and oxides, metallocenes and two carbonyls), ωB97M-V is off by a mean of 0.22 eV (2.3%), which passes the limit of 5% that was set beforehand, as do its trends. Its mean signed error is -0.7%, and its largest is 0.64 eV. Its differences between related molecules are 32% off, and 27 of the 30 that are clearly not zero have the right sign. The other methods' mean errors are PBE0-D3(BJ) 3.5% on 24, r²SCAN-D4 4.2% on 24, B2GP-PLYP-D3(BJ) 4.2% on 24, CCSD(T) 1.6% on 16.", "On 23 measured adiabatic ionisation energies of transition metals' compounds (small oxides, carbonyls, Cp compounds and three monofluorides), ωB97M-V is off by a mean of 0.22 eV (2.9%), which passes the limit of 5% that was set beforehand, as do its trends. It had no case like this one, so this counts as unchecked.", "On 36 measured adiabatic electron affinities of transition metals' compounds (mostly oxides and carbonyls, with only two halides), ωB97M-V is off by a mean of 0.20 eV (9.8%), which passes the limit of 12% that was set beforehand, as do its trends. Its mean signed error is -5.6%, and its largest is 0.82 eV. Its differences between related molecules are 32% off, and 71 of the 72 that are clearly not zero have the right sign. The other methods' mean errors are PBE0-D3(BJ) 9.5% on 36, r²SCAN-D4 10.7% on 36, B2GP-PLYP-D3(BJ) 18.5% on 36, CCSD(T) 4.9% on 30.", "On 14 measured vertical detachment energies (two thirds of them of metal halides' closed-shell anions), ωB97M-V is off by a mean of 0.13 eV (2.7%), but that is too few to judge. It gave no value for 1 more. Its mean signed error is -2.0%, and its largest is 0.22 eV. Its differences between related molecules are 17% off, and 5 of the 5 that are clearly not zero have the right sign. The other methods' mean errors are PBE0-D3(BJ) 11.1% on 14, r²SCAN-D4 15.0% on 14, B2GP-PLYP-D3(BJ) 5.4% on 14, CCSD(T) 1.2% on 14.", "On 16 measured thresholds of dissociative ionisation (of halomethanes, three hydrides and three carbonyls), ωB97M-V is off by a mean of 0.25 eV (2.1%), which passes the limit of 3% that was set beforehand, as do its trends. It had no case like this one, so this counts as unchecked.", "Vertical affinities and the other thresholds have no check of their own."], "check_of_the_search": "120 of these molecules, of up to 25 atoms, were drawn at random and calculated again from other starts, with twice the search. Of 63 main-group ones, 59 kept their ionisation energies and adiabatic affinity within 0.05 eV (about 0.5% of an ionisation energy), and in 1 a value changed by over 0.2 eV or only one search found the ion. Of 57 with a transition metal, 54 kept their ionisation energies and adiabatic affinity within 0.05 eV (about 0.5% of an ionisation energy), and in none a value changed by over 0.2 eV or only one search found the ion.", "check_in_a_second_code": "Psi4 1.11 repeated ωB97M-V's single points for 56 small molecules drawn at random, from its own first guess and with no search for the electronic state. Of 99 adiabatic ionisation energies and affinities, 88 agree within 0.02 eV (about 0.2% of an ionisation energy, or 1% of an affinity), and 9 differ by over 0.1 eV. In 8 of those Psi4's total energies are the higher, as they would be if it stopped in a higher state. The median difference is 0.3 meV. ", "ionisation": {"vertical_ionisation_energy": {"eV": {"ωB97M-V": 10.04, "PBE0-D3(BJ)": 9.94, "r²SCAN-D4": 9.82, "B2GP-PLYP-D3(BJ)": 10.12, "CCSD(T)": 10.13}, "agreement": "They agree on its sign, and span 0.31 eV (3% of ωB97M-V's).", "of_which_eV": {"spin–orbit": -0.05}}, "adiabatic_ionisation_energy": {"eV": {"ωB97M-V": 10.04, "PBE0-D3(BJ)": 9.95, "r²SCAN-D4": 9.83, "B2GP-PLYP-D3(BJ)": 10.12, "CCSD(T)": 10.14}, "agreement": "They agree on its sign, and span 0.31 eV (3% of ωB97M-V's).", "of_which_eV": {"zero-point": 0.0, "spin–orbit": -0.05}}, "the_ion's_relaxation_from_the_neutral's_structure_in_ωB97M-V_eV": 0.01, "the_orbital_that_is_emptied_in_ωB97M-V": {"percent_on": {"Cl 3p": 73, "Cu 3d": 26}, "rms_radius_Å": 1.4, "without_that_electron_it_is_a": "doublet"}}, "attachment": {"vertical_electron_affinity": {"eV": {"ωB97M-V": 1.23, "PBE0-D3(BJ)": 1.36, "r²SCAN-D4": 1.55, "B2GP-PLYP-D3(BJ)": 1.29, "CCSD(T)": 1.31}, "agreement": "They agree on its sign, and span 0.32 eV (26% of ωB97M-V's).", "of_which_eV": {"spin–orbit": 0.0}}, "adiabatic_electron_affinity": {"eV": {"ωB97M-V": 1.28, "PBE0-D3(BJ)": 1.39, "r²SCAN-D4": 1.56, "B2GP-PLYP-D3(BJ)": 1.33, "CCSD(T)": 1.33}, "agreement": "They agree on its sign, and span 0.28 eV (22% of ωB97M-V's).", "of_which_eV": {"zero-point": 0.01, "spin–orbit": 0.0}}, "anion's_vertical_detachment_energy": {"eV": {"ωB97M-V": 1.4, "PBE0-D3(BJ)": 1.53, "r²SCAN-D4": 1.73, "B2GP-PLYP-D3(BJ)": 1.46, "CCSD(T)": 1.47}, "agreement": "They agree on its sign, and span 0.33 eV (24% of ωB97M-V's).", "of_which_eV": {"spin–orbit": 0.0}}, "the_ion's_relaxation_from_the_neutral's_structure_in_ωB97M-V_eV": -0.05, "the_extra_electron's_orbital_in_the_relaxed_anion_in_ωB97M-V": {"percent_on": {"Cu 4s": 72, "Cl 3p": 9, "beyond the free atoms' filled and partly filled shells": 14}, "rms_radius_Å": 2.2, "without_that_electron_it_is_a": "singlet"}}, "breaking": {"a_threshold_is": "The least energy that an electron has to bring, for two parts at rest in their lowest forms. An ion can appear later than that, since no barrier or rate of breaking is calculated, and attachment happens only at the molecule's resonances, which aren't calculated either. A negative threshold means that the step gives out energy. To break a bond into neutrals or an ion pair, an electron usually has to excite the molecule first, which can take several eV more than the energy given. Only the breaks that are listed were calculated, and another, such as one within a ligand or the loss of H2 or HX, may need less.", "breaks": [{"parts": [{"species": "Cu", "name": "copper atom", "spins": {"Cu": "doublet", "Cu⁺": "singlet", "Cu⁻": "singlet"}, "in_ωB97M-V_eV": {"adiabatic ionisation energy": 7.7, "adiabatic electron affinity": 1.09}}, {"species": "Cl", "name": "chlorine atom", "spins": {"Cl": "doublet", "Cl⁺": "triplet", "Cl⁻": "singlet"}, "in_ωB97M-V_eV": {"adiabatic ionisation energy": 12.99, "adiabatic electron affinity": 3.59}}], "thresholds": [{"bond dissociation energy at 0 K": "CuCl → Cu + Cl", "eV": {"ωB97M-V": 3.8, "PBE0-D3(BJ)": 3.62, "r²SCAN-D4": 3.76, "B2GP-PLYP-D3(BJ)": 3.65, "CCSD(T)": 3.74}, "agreement": "They agree on its sign, and span 0.18 eV (5% of ωB97M-V's).", "of_which_eV": {"zero-point": -0.02, "spin–orbit": -0.04}}, {"dissociative ionisation": "e⁻ + CuCl → Cu⁺ + Cl + 2 e⁻", "eV": {"ωB97M-V": 11.49, "PBE0-D3(BJ)": 11.61, "r²SCAN-D4": 12.04, "B2GP-PLYP-D3(BJ)": 11.47, "CCSD(T)": 11.48}, "agreement": "They agree on its sign, and span 0.57 eV (5% of ωB97M-V's).", "of_which_eV": {"zero-point": -0.02, "spin–orbit": -0.04}, "dissociation_energy_of_CuCl⁺_into_these_in_ωB97M-V_eV": 1.45}, {"dissociative ionisation": "e⁻ + CuCl → Cu + Cl⁺ + 2 e⁻", "eV": {"ωB97M-V": 16.78, "PBE0-D3(BJ)": 16.59, "r²SCAN-D4": 16.79, "B2GP-PLYP-D3(BJ)": 16.53, "CCSD(T)": 16.64}, "agreement": "They agree on its sign, and span 0.26 eV (2% of ωB97M-V's).", "of_which_eV": {"zero-point": -0.02, "spin–orbit": -0.01}, "dissociation_energy_of_CuCl⁺_into_these_in_ωB97M-V_eV": 6.74}, {"dissociative attachment": "e⁻ + CuCl → Cu⁻ + Cl", "eV": {"ωB97M-V": 2.7, "PBE0-D3(BJ)": 2.53, "r²SCAN-D4": 2.52, "B2GP-PLYP-D3(BJ)": 2.58, "CCSD(T)": 2.51}, "agreement": "They agree on its sign, and span 0.19 eV (7% of ωB97M-V's).", "of_which_eV": {"zero-point": -0.02, "spin–orbit": -0.04}, "dissociation_energy_of_CuCl⁻_into_these_in_ωB97M-V_eV": 3.98}, {"dissociative attachment": "e⁻ + CuCl → Cu + Cl⁻", "eV": {"ωB97M-V": 0.21, "PBE0-D3(BJ)": 0.1, "r²SCAN-D4": 0.19, "B2GP-PLYP-D3(BJ)": 0.14, "CCSD(T)": 0.22}, "agreement": "They agree on its sign, and span 0.12 eV (57% of ωB97M-V's).", "of_which_eV": {"zero-point": -0.02, "spin–orbit": 0.0}, "dissociation_energy_of_CuCl⁻_into_these_in_ωB97M-V_eV": 1.49}, {"ion pair": "e⁻ + CuCl → Cu⁺ + Cl⁻ + e⁻", "eV": {"ωB97M-V": 7.91, "PBE0-D3(BJ)": 8.09, "r²SCAN-D4": 8.47, "B2GP-PLYP-D3(BJ)": 7.97, "CCSD(T)": 7.96}, "agreement": "They agree on its sign, and span 0.56 eV (7% of ωB97M-V's).", "of_which_eV": {"zero-point": -0.02, "spin–orbit": 0.0}}]}], "notes": ["In ωB97M-V the lowest dissociative ionisation here is e⁻ + CuCl → Cu⁺ + Cl + 2 e⁻, at 11.49 eV. It's the lowest in the other methods too.", "In ωB97M-V the lowest dissociative attachment here is e⁻ + CuCl → Cu + Cl⁻, at 0.21 eV. It's the lowest in the other methods too."]}, "structures": [{"species": "CuCl", "spin": "singlet", "in_ωB97X-D3(BJ)": {"parts": [{"part": "Cu", "count": 1, "Hirshfeld_charge_e": 0.42}, {"part": "Cl", "count": 1, "distances_Å": {"Cu–Cl": 2.084}, "Hirshfeld_charge_e": -0.42}], "zero_point_energy_eV": 0.025, "harmonic_wavenumbers_cm⁻¹": "400", "atoms_Å": "Cu 0.000 0.000 0.000; Cl -1.319 -1.597 -0.231"}}, {"species": "CuCl⁺", "spin": "doublet", "⟨S²⟩_in_ωB97M-V": 0.76, "starts_relaxed": {"by DFT": 4}, "in_ωB97X-D3(BJ)": {"parts": [{"part": "Cu", "count": 1, "Hirshfeld_charge_e": 0.82, "Hirshfeld_spin": 0.23}, {"part": "Cl", "count": 1, "distances_Å": {"Cu–Cl": 2.102}, "Hirshfeld_charge_e": 0.18, "Hirshfeld_spin": 0.77}], "zero_point_energy_eV": 0.02, "harmonic_wavenumbers_cm⁻¹": "329", "atoms_Å": "Cu 0.000 0.000 0.000; Cl -1.284 -1.649 -0.227"}}, {"species": "CuCl⁻", "spin": "doublet", "⟨S²⟩_in_ωB97M-V": 0.75, "starts_relaxed": {"by DFT": 4}, "in_ωB97X-D3(BJ)": {"parts": [{"part": "Cu", "count": 1, "Hirshfeld_charge_e": -0.41, "Hirshfeld_spin": 0.94}, {"part": "Cl", "count": 1, "distances_Å": {"Cu–Cl": 2.215}, "Hirshfeld_charge_e": -0.59, "Hirshfeld_spin": 0.07}], "zero_point_energy_eV": 0.017, "harmonic_wavenumbers_cm⁻¹": "282", "atoms_Å": "Cu 0.000 0.000 0.000; Cl -1.353 -1.738 -0.239"}}], "run_times": ["ωB97X-D3(BJ) relaxations of a neutral species, with its vibrations, and its single points in four functionals and with spin–orbit coupling, and its ions at that structure, its Hartree–Fock orbitals and its dipole in small fields, in PySCF, 3 runs (1 to 2 atoms): 20 to 96 s each on 4 vCPUs (AMD EPYC).", "CCSD(T) in a quadruple-zeta basis, in PySCF, 3 runs (2 atoms): 75 to 162 s each on 8 vCPUs (AMD EPYC).", "ωB97X-D3(BJ) relaxations of a cation, with its vibrations, and its single points in four functionals and with spin–orbit coupling, in PySCF, 3 runs (1 to 2 atoms): 14 to 94 s each on 4 vCPUs (AMD EPYC).", "ωB97X-D3(BJ) relaxations of an anion, with its vibrations, and its single points in four functionals and with spin–orbit coupling, in PySCF, 3 runs (1 to 2 atoms): 13 to 126 s each on 4 vCPUs (AMD EPYC).", "CCSD(T) in a quadruple-zeta basis, in PySCF, 6 runs (1 atoms): 6 to 32 s each on 4 vCPUs (AMD EPYC)."]}